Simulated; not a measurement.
{"formula": "NaTaN2", "space_group": "R-3m", "property": "spin–orbit splittings at the band edges", "method": {"name": "r²SCAN with spin–orbit coupling", "program": "dft", "known_error": "In our tests on 11 semiconductors with no atom heavier than tellurium, r²SCAN's split-off energies were typically 5% under the measured ones (in Carrier and Wei, arXiv:cond-mat/0403409), while its gaps are usually too narrow, and its spin splittings have had only one test against measurement (Sakano et al., arXiv:1205.3005)."}, "notes": ["The bands, and so the gap, were made self-consistent with spin–orbit coupling, with no atom moved.", "The crystal has an inversion, which with time reversal keeps every level twofold, so no band's spins are split.", "Coordinates of k are in the reciprocal axes of the conventional cell.", "The remaining notes are on the crystal's structure and ground state.", "The gap in r²SCAN is typically 20 to 30% too narrow, by our tests."], "caution": "The crystal's structure or ground state is in some doubt; see the notes after the results.", "structure": {"cell": {"a": 3.121, "c": 16.905}, "sites": [["Na", "3a", 0, 0, 0], ["Ta", "3b", 0, 0, 0.5], ["N", "6c", 0, 0, 0.231]], "relaxed_in": "r²SCAN", "starting_structure": "a calculated one from the Materials Project"}, "values": {"r²SCAN_gap_without_the_coupling_eV": 1.63, "r²SCAN_gap_with_the_coupling_eV": 1.58, "valence_top_at": "Γ", "conduction_bottom_at": "zone-boundary point k = (0, 0.5, 1)", "valence_spin_splitting_meV": 0, "valence_spin_splitting_coefficient_α_eV_Å": 0, "conduction_spin_splitting_meV": 0, "conduction_spin_splitting_coefficient_α_eV_Å": 0}, "ground_state": {"method": "r²SCAN", "program": "dft", "energy_above_hull_meV_per_atom": 0, "magnetic_order": "none"}, "notes_on_the_results": {"notes": ["Without the coupling, neither edge is a threefold level that lies clear of the other bands, so no split-off energy is given.", "The remaining notes are on the crystal's structure and ground state.", "Learned potentials relaxed some other structures of this formula and put them higher, and DFT didn't calculate them, so one may still be lower."]}, "run_times": {"this_property": ["r²SCAN+SOC single point with band energies (4 atoms, 256 k-points, with a search for the band edges over many further k-points): 4 s on 4 vCPUs (AMD EPYC)."]}}